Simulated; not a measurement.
{"formula": "Y3AgGa2", "space_group": "P4/mmm", "property": "relaxed structure and formation energy", "method": {"name": "r²SCAN", "program": "dft", "known_error": "On alloys and other crystals with few anions or none in our tests, it missed measured formation enthalpies by 0.05 eV per atom and volumes by 1.5% on average. Its competing phases and elements may have used any of our builds. Put on one zero, their energies agreed within 0.13 meV per atom in nine of ten, but about one magnetic run in fifty ended in another state."}, "notes": ["A learned potential took the relaxation's first steps, and DFT finished it. No distortion of lower symmetry was looked for, except any that an order of spins or orbitals brings, so the crystal may be unstable against one.", "The hull is built from a list of measured and predicted phases of these elements, in the same method. Most of those were relaxed by a learned potential and then loosely by DFT, which in a few left the potential's cell as it was.", "In our tests the cohesive energies of 22 transition metals missed by 0.4 eV per atom on average, and a compound carries its elements' errors in proportion.", "The states at the Fermi level are averaged over about 0.1 eV.", "A label such as Y1 counts that element's sites, in the structure's order.", "The formation energy is relative to hcp Y (ferromagnetic in r²SCAN, unlike the real metal; the moments lower that metal by about 40 meV per Y atom), fcc Ag and α-Ga.", "Our list of phases has no other structure of this formula, so none was compared."], "structure": {"cell": {"a": 3.543, "c": 11.057}, "sites": [["Y", "1a", 0, 0, 0], ["Y", "2g", 0, 0, 0.33], ["Ag", "1d", 0.5, 0.5, 0.5], ["Ga", "2h", 0.5, 0.5, 0.169]], "relaxed_in": "r²SCAN", "before_relaxation": {"source": "a calculated one from the Alexandria database", "space_group": "P4/mmm", "cell": {"a": 3.548, "c": 11.151}, "sites": [["Y", "1a", 0, 0, 0], ["Y", "2g", 0, 0, 0.3277], ["Ag", "1d", 0.5, 0.5, 0.5], ["Ga", "2h", 0.5, 0.5, 0.1681]]}}, "values": {"formation_energy_eV_per_atom": -0.543, "energy_above_hull_meV_per_atom": 75, "cohesive_energy_eV_per_atom": 4.03, "band_gap_eV": 0.0, "states_at_fermi_level_per_eV_per_atom": 0.64, "unenhanced_sommerfeld_coefficient_mJ_per_K2_per_mol_of_atoms": 1.52, "density_g_per_cm3": 6.15, "volume_Å3_per_atom": 23.13, "magnetic_order": "none", "dimensions_of_bonding": 3, "is_polar": false, "nearest_neighbours_Å": {"Y–Ga": 3.07, "Y–Ag": 3.13}, "neighbours": {"Y1": "8 Ga at 3.13 Å and 6 Y (4 at 3.54 and 2 at 3.65 Å)", "Y2": "4 Ga at 3.07 Å, 4 Ag at 3.13 Å and 6 Y (4 at 3.54, 1 at 3.65 and 1 at 3.76 Å)", "Ag": "8 Y at 3.13 Å and 4 Ag at 3.54 Å", "Ga": "8 Y (4 at 3.07 and 4 at 3.13 Å)"}, "shortest_distances_of_other_pairs_Å": {"Ga–Ga": 3.54, "Ag–Ga": 3.66}, "lowest_mixture_of_other_formulas": [{"formula": "YGa", "space_group": "Cmcm", "share_of_atoms": 0.667, "formation_energy_eV_per_atom": -0.764, "structure_is_from": "the Materials Project"}, {"formula": "YAg", "space_group": "Pm-3m", "share_of_atoms": 0.333, "formation_energy_eV_per_atom": -0.323, "structure_is_from": "the Materials Project"}], "energy_above_that_mixture_meV_per_atom": 75}, "notes_on_the_results": {"notes": ["No lower state came from starting with parallel or opposed spins."]}, "run_times": {"relaxation_and_ground_state": ["The learned potential PET-MAD, first guess at the structure, which DFT may not use (6 atoms): 9 s on 4 vCPUs (Intel Xeon).", "r²SCAN single point, 12 runs: from 8 s (6 atoms, 256 k-points, light settings) to 25 s (6 atoms, 256 k-points, spin-polarised, light settings) on 4 vCPUs (Intel Xeon), summing to 3.4 min.", "r²SCAN relaxation (6 atoms, 288 k-points, 5 steps): 18 s on 4 vCPUs (Intel Xeon).", "r²SCAN single point with band energies (6 atoms, 324 k-points, bands at 170 k-points): 26 s on 4 vCPUs (Intel Xeon).", "Together these used 17 vCPU-minutes."]}}